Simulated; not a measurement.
{"formula": "Y3Au4Sn2Si2", "space_group": "Immm", "property": "electric field gradients and quadrupole couplings", "method": {"name": "r²SCAN", "program": "dft", "known_error": "These runs use's own PAW data, which differ from the ground state's."}, "notes": ["The gradients are for atoms at rest. Vzz is the tensor's principal value of largest size. A coupling is the size of eQVzz/h, for the isotope's tabulated quadrupole moment Q (Stone, IAEA, INDC(NDS)-0833, 2021). A site's number counts its element's sites in the structure's order.", "Spin–orbit coupling is left out, which can move the gradients at and beside Au and Sn. In our tests it moved some heavy elements' by next to nothing, and Bi's in Bi₂Se₃ by over half."], "caution": "Some of these results are doubtful; see the notes after them.", "structure": {"cell": {"a": 4.413, "b": 7.042, "c": 14.958}, "sites": [["Y", "2a", 0, 0, 0], ["Y", "4j", 0.5, 0, 0.3792], ["Au", "8l", 0, 0.3004, 0.3501], ["Sn", "4i", 0, 0, 0.2204], ["Si", "4h", 0, 0.1705, 0.5]], "relaxed_in": "r²SCAN", "starting_structure": "a calculated one from the Open Quantum Materials Database"}, "values": {"sites": {"Y1": {"Vzz_1e21_V_per_m2": 2.5, "asymmetry": 0.49}, "Y2": {"Vzz_1e21_V_per_m2": 3.01, "asymmetry": 0.84}, "Au": {"Vzz_1e21_V_per_m2": -10.2, "asymmetry": 0.05, "Vzz_axis": "at 33° to its shortest bond (to Si)", "isotope": "197Au", "quadrupole_coupling_size_MHz": 135, "highest_NQR_line_MHz": 67.3}, "Sn": {"Vzz_1e21_V_per_m2": 9.95, "asymmetry": 0.59}, "Si": {"Vzz_1e21_V_per_m2": 1.26, "asymmetry": 0.81}}}, "ground_state": {"method": "r²SCAN", "program": "dft", "energy_above_hull_meV_per_atom": 39, "magnetic_order": "none"}, "notes_on_the_results": {"notes": ["Among the atoms of Au, Vzz lies along 2 different directions.", "By Löwdin's projections in the DFT code, Au's d orbitals hold 9.61 electrons, and dxy + dx²−y² − (dxz + dyz)/2 − dz² is +0.04, with z along the axis of Vzz. These counts move charge from anions to cations, so they compare only between sites with like neighbours, and to about 0.03 electron. A positive imbalance makes Vzz more positive, but uneven p orbitals, which aren't counted, often outweigh it.", "The gradient at Au is less sure than the known error says. Those of linear gold(I) were 11 to 38% too small, and those of square-planar gold(III) up to 1.9 mm/s off, most of all where the measured one is near zero.", "At Y1, Y2, Sn and Si, a coarser mesh of k-points may change the gradient by up to a quarter, or by 0.04 × 10²¹ V/m² where it is small.", "Where the asymmetry is near 1, Vzz's sign and axis say little."]}, "run_times": {"this_property": ["r²SCAN single point with electric field gradients (11 atoms, 960 k-points): 2.3 min on 4 vCPUs (Intel Xeon).", "r²SCAN single point with electric field gradients on a coarser k-mesh as a check (11 atoms, 432 k-points): 38 s on 4 vCPUs (Intel Xeon).", "r²SCAN single point (11 atoms, 432 k-points): 14 s on 16 vCPUs (AMD EPYC).", "Together these used 16 vCPU-minutes."]}}